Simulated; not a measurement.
{"formula": "SrTb2O4", "space_group": "Pnma", "property": "infrared spectrum", "method": {"name": "r²SCAN, from the harmonic vibrations at Γ and the Born charges", "program": "our DFT code", "known_error": "In our tests of r²SCAN on 200 measured infrared and Raman lines of 41 crystals, half of the frequencies were within 1.6% and nine in ten within 7%, soft ones worst, but no intensity was compared with a measurement; none of those tests used our PAW files with 4f in the core."}, "notes": ["By symmetry, the optical modes are 14Ag + 7B1g + 14B2g + 7B3g, seen in Raman spectra alone; 13B1u + 6B2u + 13B3u, seen in infrared spectra alone; and 7Au, seen in neither.", "Only a few kinds of bond are examined in naming a mode's motion, so it may also stretch others.", "The lines are at their harmonic, transverse frequencies. Stability away from Γ wasn't calculated. Intensities are areas, averaged over directions and for a mole of the formula as it's written. A relative one has the largest as 100, and is null where symmetry forbids the line. Brackets give the direction of the field that is absorbed. Only the main shares of the kinetic energy are given.", "The remaining notes are on the crystal's structure and ground state.", "Tb is calculated as trivalent, with its 4f electrons held in the core, so their moment and levels are left out. Its PAW file is pslibrary's, regenerated with an added f projector that was set by agreement with VASP.", "Tb's filled 4f level can really lie above the anions' bands, and narrow the gap greatly.", "The gap in r²SCAN is usually too narrow, unless a real 4f level lies inside it."], "structure": {"cell": {"a": 10.082, "b": 3.433, "c": 11.969}, "sites": [["Sr", "4c", 0.2486, 0.25, 0.1494], ["Tb", "4c", 0.0799, 0.25, 0.3885], ["Tb", "4c", 0.0756, 0.25, 0.8885], ["O", "4c", 0.0734, 0.25, 0.5784], ["O", "4c", 0.287, 0.25, 0.8229], ["O", "4c", 0.3722, 0.25, 0.5191], ["O", "4c", 0.4878, 0.25, 0.2837]], "relaxed_in": "r²SCAN", "starting_structure": "a measured one from the Crystallography Open Database"}, "values": {"infrared_active_lines": 32, "strongest_line_cm-1": 249, "its_intensity_km_per_mol": 1798, "total_intensity_km_per_mol": 5515, "highest_polar_longitudinal_frequency_cm-1": 622, "lines": [{"frequency_cm-1": 58, "symmetry": "B3u (∥ a)", "relative_intensity": 2, "raman_active": false, "kinetic_energy": "Tb 71%, O 24%"}, {"frequency_cm-1": 59, "symmetry": "Au", "relative_intensity": null, "raman_active": false, "kinetic_energy": "Tb 81%"}, {"frequency_cm-1": 61, "symmetry": "Ag", "relative_intensity": null, "raman_active": true, "kinetic_energy": "Tb 79%"}, {"frequency_cm-1": 73, "symmetry": "Au", "relative_intensity": null, "raman_active": false, "kinetic_energy": "Tb 85%"}, {"frequency_cm-1": 74, "symmetry": "B1g", "relative_intensity": null, "raman_active": true, "kinetic_energy": "Sr 66%, Tb 31%"}, {"frequency_cm-1": 74, "symmetry": "B1u (∥ c)", "relative_intensity": 0, "raman_active": false, "kinetic_energy": "Tb 62%, Sr 30%"}, {"frequency_cm-1": 76, "symmetry": "B2u (∥ b)", "relative_intensity": 0, "raman_active": false, "kinetic_energy": "Tb 67%, Sr 30%"}, {"frequency_cm-1": 80, "symmetry": "B1g", "relative_intensity": null, "raman_active": true, "kinetic_energy": "Tb 86%"}, {"frequency_cm-1": 83, "symmetry": "B3g", "relative_intensity": null, "raman_active": true, "kinetic_energy": "Sr 60%, Tb 38%"}, {"frequency_cm-1": 87, "symmetry": "B3g", "relative_intensity": null, "raman_active": true, "kinetic_energy": "Tb 59%, Sr 39%"}, {"frequency_cm-1": 88, "symmetry": "Au", "relative_intensity": null, "raman_active": false, "kinetic_energy": "Sr 81%, Tb 19%"}, {"frequency_cm-1": 91, "symmetry": "B2g", "relative_intensity": null, "raman_active": true, "kinetic_energy": "Tb 68%, Sr 29%"}, {"frequency_cm-1": 92, "symmetry": "B3u (∥ a)", "relative_intensity": 0, "raman_active": false, "kinetic_energy": "Tb 61%, Sr 30%"}, {"frequency_cm-1": 97, "symmetry": "B2u (∥ b)", "relative_intensity": 0, "raman_active": false, "kinetic_energy": "Sr 49%, Tb 49%"}, {"frequency_cm-1": 99, "symmetry": "B3g", "relative_intensity": null, "raman_active": true, "kinetic_energy": "Tb 96%"}, {"frequency_cm-1": 103, "symmetry": "B1u (∥ c)", "relative_intensity": 0, "raman_active": false, "kinetic_energy": "Tb 82%"}, {"frequency_cm-1": 104, "symmetry": "Ag", "relative_intensity": null, "raman_active": true, "kinetic_energy": "Sr 73%, Tb 20%"}, {"frequency_cm-1": 109, "symmetry": "B1g", "relative_intensity": null, "raman_active": true, "kinetic_energy": "Tb 75%, Sr 23%"}, {"frequency_cm-1": 112, "symmetry": "B2g", "relative_intensity": null, "raman_active": true, "kinetic_energy": "Tb 79%, Sr 17%"}, {"frequency_cm-1": 121, "symmetry": "Ag", "relative_intensity": null, "raman_active": true, "kinetic_energy": "Sr 60%, Tb 34%"}, {"frequency_cm-1": 124, "symmetry": "B1u (∥ c)", "relative_intensity": 3, "raman_active": false, "kinetic_energy": "Tb 79%, O 17%"}, {"frequency_cm-1": 131, "symmetry": "B3u (∥ a)", "relative_intensity": 6, "raman_active": false, "kinetic_energy": "Sr 44%, Tb 37%, O 19%"}, {"frequency_cm-1": 141, "symmetry": "B2g", "relative_intensity": null, "raman_active": true, "kinetic_energy": "Sr 53%, O 31%, Tb 16%"}, {"frequency_cm-1": 145, "symmetry": "B3u (∥ a)", "relative_intensity": 6, "raman_active": false, "kinetic_energy": "Tb 52%, Sr 29%, O 19%"}, {"frequency_cm-1": 147, "symmetry": "Ag", "relative_intensity": null, "raman_active": true, "kinetic_energy": "Tb 65%, O 34%"}, {"frequency_cm-1": 162, "symmetry": "Ag", "relative_intensity": null, "raman_active": true, "kinetic_energy": "Tb 87%"}, {"frequency_cm-1": 163, "symmetry": "B1u (∥ c)", "relative_intensity": 6, "raman_active": false, "kinetic_energy": "Sr 75%, Tb 19%"}, {"frequency_cm-1": 164, "symmetry": "B2g", "relative_intensity": null, "raman_active": true, "kinetic_energy": "Tb 70%, O 29%"}, {"frequency_cm-1": 179, "symmetry": "B2g", "relative_intensity": null, "raman_active": true, "kinetic_energy": "Sr 64%, Tb 28%"}, {"frequency_cm-1": 180, "symmetry": "B3u (∥ a)", "relative_intensity": 0, "raman_active": false, "kinetic_energy": "Sr 46%, Tb 41%"}, {"frequency_cm-1": 186, "symmetry": "B1u (∥ c)", "relative_intensity": 0, "raman_active": false, "kinetic_energy": "Sr 48%, O 27%, Tb 25%"}, {"frequency_cm-1": 192, "symmetry": "B2g", "relative_intensity": null, "raman_active": true, "kinetic_energy": "Tb 82%"}, {"frequency_cm-1": 196, "symmetry": "Ag", "relative_intensity": null, "raman_active": true, "kinetic_energy": "Tb 44%, O 32%, Sr 24%"}, {"frequency_cm-1": 196, "symmetry": "B2g", "relative_intensity": null, "raman_active": true, "kinetic_energy": "O 39%, Tb 34%, Sr 27%"}, {"frequency_cm-1": 202, "symmetry": "B1u (∥ c)", "relative_intensity": 0, "raman_active": false, "kinetic_energy": "O 77%"}, {"frequency_cm-1": 220, "symmetry": "B3u (∥ a)", "relative_intensity": 4, "raman_active": false, "kinetic_energy": "O 52%, Tb 26%, Sr 22%"}, {"frequency_cm-1": 234, "symmetry": "Ag", "relative_intensity": null, "raman_active": true, "kinetic_energy": "O 40%, Tb 39%, Sr 20%"}, {"frequency_cm-1": 249, "symmetry": "B2u (∥ b)", "relative_intensity": 100, "raman_active": false, "kinetic_energy": "O 88%", "motion": "stretches Tb–O"}, {"frequency_cm-1": 257, "symmetry": "Au", "relative_intensity": null, "raman_active": false, "kinetic_energy": "O 93%", "motion": "stretches Tb–O"}, {"frequency_cm-1": 268, "symmetry": "B3u (∥ a)", "relative_intensity": 36, "raman_active": false, "kinetic_energy": "O 89%", "motion": "stretches Tb–O"}, {"frequency_cm-1": 269, "symmetry": "Au", "relative_intensity": null, "raman_active": false, "kinetic_energy": "O 94%", "motion": "stretches Tb–O"}, {"frequency_cm-1": 273, "symmetry": "B1u (∥ c)", "relative_intensity": 73, "raman_active": false, "kinetic_energy": "O 79%, Tb 21%", "motion": "stretches Tb–O"}, {"frequency_cm-1": 274, "symmetry": "B2u (∥ b)", "relative_intensity": 2, "raman_active": false, "kinetic_energy": "O 97%", "motion": "stretches Tb–O"}, {"frequency_cm-1": 280, "symmetry": "B1u (∥ c)", "relative_intensity": 4, "raman_active": false, "kinetic_energy": "O 87%", "motion": "stretches Tb–O"}, {"frequency_cm-1": 282, "symmetry": "B3u (∥ a)", "relative_intensity": 23, "raman_active": false, "kinetic_energy": "O 86%"}, {"frequency_cm-1": 282, "symmetry": "B1g", "relative_intensity": null, "raman_active": true, "kinetic_energy": "O 96%", "motion": "stretches Tb–O"}, {"frequency_cm-1": 288, "symmetry": "Ag", "relative_intensity": null, "raman_active": true, "kinetic_energy": "O 72%, Tb 22%"}, {"frequency_cm-1": 292, "symmetry": "B3g", "relative_intensity": null, "raman_active": true, "kinetic_energy": "O 97%", "motion": "stretches Tb–O"}, {"frequency_cm-1": 304, "symmetry": "B3g", "relative_intensity": null, "raman_active": true, "kinetic_energy": "O 99%", "motion": "stretches Tb–O"}, {"frequency_cm-1": 310, "symmetry": "B1g", "relative_intensity": null, "raman_active": true, "kinetic_energy": "O 99%", "motion": "stretches Tb–O"}, {"frequency_cm-1": 310, "symmetry": "B2g", "relative_intensity": null, "raman_active": true, "kinetic_energy": "O 94%", "motion": "stretches Tb–O"}, {"frequency_cm-1": 329, "symmetry": "Ag", "relative_intensity": null, "raman_active": true, "kinetic_energy": "O 97%", "motion": "stretches Tb–O"}, {"frequency_cm-1": 339, "symmetry": "Au", "relative_intensity": null, "raman_active": false, "kinetic_energy": "O 99%", "motion": "stretches Tb–O"}, {"frequency_cm-1": 342, "symmetry": "B2u (∥ b)", "relative_intensity": 0, "raman_active": false, "kinetic_energy": "O 100%", "motion": "stretches Tb–O"}, {"frequency_cm-1": 346, "symmetry": "B3u (∥ a)", "relative_intensity": 0, "raman_active": false, "kinetic_energy": "O 93%", "motion": "stretches Tb–O"}, {"frequency_cm-1": 349, "symmetry": "B2g", "relative_intensity": null, "raman_active": true, "kinetic_energy": "O 98%", "motion": "stretches Tb–O"}, {"frequency_cm-1": 363, "symmetry": "B3g", "relative_intensity": null, "raman_active": true, "kinetic_energy": "O 100%", "motion": "stretches Tb–O"}, {"frequency_cm-1": 364, "symmetry": "B1u (∥ c)", "relative_intensity": 0, "raman_active": false, "kinetic_energy": "O 93%", "motion": "stretches Tb–O"}, {"frequency_cm-1": 365, "symmetry": "B1g", "relative_intensity": null, "raman_active": true, "kinetic_energy": "O 100%", "motion": "stretches Tb–O"}, {"frequency_cm-1": 378, "symmetry": "Ag", "relative_intensity": null, "raman_active": true, "kinetic_energy": "O 96%", "motion": "stretches Tb–O"}, {"frequency_cm-1": 382, "symmetry": "B2g", "relative_intensity": null, "raman_active": true, "kinetic_energy": "O 95%"}, {"frequency_cm-1": 408, "symmetry": "B1u (∥ c)", "relative_intensity": 14, "raman_active": false, "kinetic_energy": "O 99%", "motion": "stretches Tb–O"}, {"frequency_cm-1": 410, "symmetry": "Ag", "relative_intensity": null, "raman_active": true, "kinetic_energy": "O 98%", "motion": "stretches Tb–O"}, {"frequency_cm-1": 428, "symmetry": "Ag", "relative_intensity": null, "raman_active": true, "kinetic_energy": "O 99%", "motion": "stretches Tb–O"}, {"frequency_cm-1": 428, "symmetry": "B3g", "relative_intensity": null, "raman_active": true, "kinetic_energy": "O 97%", "motion": "stretches Tb–O"}, {"frequency_cm-1": 429, "symmetry": "B1g", "relative_intensity": null, "raman_active": true, "kinetic_energy": "O 97%", "motion": "stretches Tb–O"}, {"frequency_cm-1": 430, "symmetry": "B2g", "relative_intensity": null, "raman_active": true, "kinetic_energy": "O 99%", "motion": "stretches Tb–O"}, {"frequency_cm-1": 431, "symmetry": "Au", "relative_intensity": null, "raman_active": false, "kinetic_energy": "O 98%", "motion": "stretches Tb–O"}, {"frequency_cm-1": 431, "symmetry": "B2u (∥ b)", "relative_intensity": 8, "raman_active": false, "kinetic_energy": "O 98%", "motion": "stretches Tb–O"}, {"frequency_cm-1": 438, "symmetry": "B3u (∥ a)", "relative_intensity": 13, "raman_active": false, "kinetic_energy": "O 98%", "motion": "stretches Tb–O"}, {"frequency_cm-1": 465, "symmetry": "B1u (∥ c)", "relative_intensity": 0, "raman_active": false, "kinetic_energy": "O 93%", "motion": "stretches Tb–O"}, {"frequency_cm-1": 469, "symmetry": "B3u (∥ a)", "relative_intensity": 1, "raman_active": false, "kinetic_energy": "O 95%", "motion": "stretches Tb–O"}, {"frequency_cm-1": 473, "symmetry": "B2g", "relative_intensity": null, "raman_active": true, "kinetic_energy": "O 95%"}, {"frequency_cm-1": 477, "symmetry": "Ag", "relative_intensity": null, "raman_active": true, "kinetic_energy": "O 99%", "motion": "stretches Tb–O"}, {"frequency_cm-1": 535, "symmetry": "B3u (∥ a)", "relative_intensity": 0, "raman_active": false, "kinetic_energy": "O 92%", "motion": "stretches Tb–O"}, {"frequency_cm-1": 543, "symmetry": "B1u (∥ c)", "relative_intensity": 0, "raman_active": false, "kinetic_energy": "O 97%", "motion": "stretches Tb–O"}, {"frequency_cm-1": 553, "symmetry": "B2g", "relative_intensity": null, "raman_active": true, "kinetic_energy": "O 96%", "motion": "stretches Tb–O"}, {"frequency_cm-1": 591, "symmetry": "B3u (∥ a)", "relative_intensity": 0, "raman_active": false, "kinetic_energy": "O 99%", "motion": "stretches Tb–O"}, {"frequency_cm-1": 599, "symmetry": "B1u (∥ c)", "relative_intensity": 3, "raman_active": false, "kinetic_energy": "O 97%", "motion": "stretches Tb–O"}, {"frequency_cm-1": 605, "symmetry": "Ag", "relative_intensity": null, "raman_active": true, "kinetic_energy": "O 98%", "motion": "stretches Tb–O"}, {"frequency_cm-1": 616, "symmetry": "B2g", "relative_intensity": null, "raman_active": true, "kinetic_energy": "O 96%", "motion": "stretches Tb–O"}]}, "ground_state": {"method": "r²SCAN", "program": "our DFT code", "energy_above_hull_meV_per_atom": 0, "magnetic_order_without_4f_moments": "none"}, "notes_on_the_results": {"notes": ["The Born charges, as means over directions and each element's atoms, are 2.48 for Sr, 3.82 for Tb and −2.53 for O. A line's dipole needn't follow from the mean Born charges, since their principal values run from −3.26 to −1.78 for O."]}, "run_times": {"this_property": ["Our DFT code, r²SCAN DFPT Γ-point phonons, permittivity and Born charges with their ground state (28 atoms, 24 k-points, 128-point k-mesh for the field's response in a reduced basis): 21 min on 16 vCPUs (Intel Xeon)."]}}